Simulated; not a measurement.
{"formula": "TiV2", "space_group": "P6_3/mmc", "property": "orbital make-up of the electronic states", "method": {"name": "r²SCAN, with Löwdin's projections of the states", "program": "our DFT code", "known_error": "In our tests on 61 crystals, our DFT code and VASP agreed within 0.05 eV on a centre and 1 point on a share nine times in ten, but another choice of orbitals often changes a share by 10 to 60% of itself, and typically moves a centre by 0.1 eV, or by 0.3 for an early metal's d and 0.7 for a metal's p."}, "notes": ["Our DFT code projects the states on free atoms' orbitals, made orthogonal by Löwdin's method, and our own script averages over energy, so counts and shares are approximate.", "A shell's centre is the mean energy of the middle 80% of its filled states, over all its element's atoms, and its marks are the means around their 10% and 90% points. Its count includes its share of the bonds, so a formally empty shell has one too.", "Energies are from the Fermi level, and states are counted down to −17 eV. A shell may have gaps between its marks, so its centre is a mean and needn't be a level. Weight in a distant band can pull a mark far out, and the centre too.", "Densities of states are of both spins, and are converged to about 5%, except beside narrow peaks and in dips. Those at the Fermi level are averaged over about 0.1 eV, so beside a steep edge they take in its tail.", "The rest of the states lies in shells that aren't named, such as most elements' outer s, or in no orbital, as between the atoms. Most metals' empty p shells aren't projected on, so their neighbours' counts and shares take in part of that weight.", "The remaining notes are on the crystal's structure and ground state.", "r²SCAN can give a metal moments that are too large, or that the real one lacks, and can choose the wrong order."], "caution": "The crystal's structure or ground state is in some doubt; see the notes after the results.", "values": {"filled_shells": {"Ti 3d": {"electrons_per_atom": 2.8, "centre_eV": -0.97, "lower_mark_eV": -2.6, "upper_mark_eV": -0.2}, "V 3d": {"electrons_per_atom": 4.1, "centre_eV": -1.2, "lower_mark_eV": -2.7, "upper_mark_eV": -0.2}}, "states_at_the_fermi_level_per_eV_per_atom": 1.42, "mean_states_per_eV_per_atom_in_ranges_from_the_fermi_level": {"−1.5 to 0 eV": 1.82, "−0.3 to 0 eV": 2.06, "0 to 0.3 eV": 1.2, "0 to 1.5 eV": 0.88}, "shares_at_the_fermi_level_percent": {"V 3d": 55, "Ti 3d": 31, "the rest": 13}, "states_at_the_fermi_level_per_eV_per_atom_of_its_element": {"Ti 3d": 1.34, "V 3d": 1.17}}, "structure": {"cell": {"a": 5.122, "c": 7.87}, "sites": [["Ti", "4f", "1/3", "2/3", 0.0638], ["V", "2a", 0, 0, 0], ["V", "6h", 0.8279, 0.6558, 0.25]], "relaxed_in": "r²SCAN", "starting_structure": "a calculated one from the Open Quantum Materials Database"}, "ground_state": {"method": "r²SCAN", "program": "our DFT code", "energy_above_hull_meV_per_atom": 95, "magnetic_order": "ferromagnetic"}, "notes_on_the_results": {"notes": ["Within 1.5 eV of the Fermi level the density of states, per eV and atom and averaged over about 0.1 eV, is highest (2.49) at −0.45 eV. It stays above half of that from −1.43 to +0.08 eV. Within 1.5 eV of the Fermi level it is lowest (0.46) at +0.65 eV.", "The remaining notes are on the crystal's structure and ground state.", "The crystal lies 95 meV per atom above another structure of this formula, one from Alexandria in space group I4/mmm."]}, "run_times": {"this_property": ["Our DFT code, r²SCAN single point with density of states (12 atoms, 320 k-points, 2,025-point k-mesh for the density of states, spin-polarised): 36 s on 16 vCPUs (AMD EPYC)."]}}